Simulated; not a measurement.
{"formula": "MgGa2TeSe3", "space_group": "P1", "property": "second-order optical susceptibility", "method": {"name": "r²SCAN perturbation theory to third order, for the electrons at low frequency with the ions held, on the structure from r²SCAN+rVV10", "program": "The DFT code, with our own scripts for the figures over directions", "known_error": "In our tests on 17 crystals with gaps over 1.5 eV in r²SCAN, a main entry was typically 15% from the one measured with infrared light and at worst 3 times it, in NaNO₂, and small entries were far rougher."}, "notes": ["The response has local fields but no excitons, and keeps r²SCAN's own gap, which is about 2.3 eV on its k-mesh, though a mesh can miss the band edges.", "d is half of χ⁽²⁾, in Voigt's notation with x along a and y in the plane of a and b. Symmetry, and Kleinman's at low frequency, gives the entries that aren't listed, and all change sign in the inverted crystal.", "A powder's d is Kurtz and Perry's root mean square over orientations, which ignores phase matching. The largest d is a size, without its sign.", "The values leave out spin–orbit coupling.", "The remaining notes are on the crystal's structure and ground state.", "The gap in r²SCAN+rVV10 is typically 20 to 30% too narrow, by our tests.", "With spin–orbit coupling a gap in r²SCAN+rVV10 is usually too narrow, so it needn't be nearer the real one than the gap without."], "structure": {"cell": {"a": 5.793, "b": 5.902, "c": 6.788, "alpha": 114.2, "beta": 114.46, "gamma": 91.08}, "sites": [["Mg", "1a", 0, 0, 0], ["Ga", "1a", 0.2162, 0.741, 0.4792], ["Ga", "1a", 0.4719, 0.5121, 0.9875], ["Te", "1a", 0.5948, 0.1405, 0.7038], ["Se", "1a", 0.0963, 0.6036, 0.7213], ["Se", "1a", 0.3761, 0.402, 0.2564], ["Se", "1a", 0.8447, 0.8723, 0.2533]], "relaxed_in": "r²SCAN+rVV10", "starting_structure": "a calculated one from the Open Quantum Materials Database"}, "values": {"powder_d_pm_per_V": 30.7, "largest_d_with_pump_and_harmonic_polarised_alike_pm_per_V": 48.6, "light_polarised_for_that_d": "at θ = 52° from z and φ = 144° from x", "d_pm_per_V": {"d14": 33.8, "d32": 10.5, "d11": 8.6, "d13": 7.15, "d23": -7.0, "d31": -6.62, "d22": -3.17, "d12": -2.18, "d33": 1.28, "d16": -1.22}, "refractive_indices_for_light_polarised": {"at θ = 80° from z and φ = −47° from x": 2.496, "at θ = 79° from z and φ = 46° from x": 2.511, "at θ = 15° from z and φ = −179° from x": 2.577}, "miller_ratio_pm_per_V": 0.196}, "ground_state": {"method": "r²SCAN+rVV10", "program": "dft", "energy_above_hull_meV_per_atom": 23, "magnetic_order": "none"}, "notes_on_the_results": {"notes": ["Miller's ratio is the powder's d over the cube of the mean linear susceptibility. The run bounds its own numerical error at 0.01 pm/V in an entry of d."]}, "run_times": {"this_property": ["r²SCAN DFPT Raman tensors and χ⁽²⁾ with their ground state (7 atoms, 4×4×4 k-mesh, 392-point k-mesh for the density and further k-points of its own for the field's response): 16 min on 16 vCPUs (Intel Xeon)."]}}